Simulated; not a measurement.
{"formula": "Pa2OsSi2", "space_group": "Immm", "property": "orbital make-up of the electronic states", "method": {"name": "r²SCAN, with Löwdin's projections of the states", "program": "our DFT code", "known_error": "In our tests on 61 crystals, our DFT code and VASP agreed within 0.05 eV on a centre and 1 point on a share nine times in ten, but another choice of orbitals often changes a share by 10 to 60% of itself, and typically moves a centre by 0.1 eV, or by 0.3 for an early metal's d and 0.7 for a metal's p."}, "notes": ["Our DFT code projects the states on free atoms' orbitals, made orthogonal by Löwdin's method, and our own script averages over energy, so counts and shares are approximate.", "A shell's centre is the mean energy of the middle 80% of its filled states, over all its element's atoms, and its marks are the means around their 10% and 90% points. Its count includes its share of the bonds, so a formally empty shell has one too.", "Energies are from the Fermi level, and states are counted down to −12 eV, or −17 for Pa 6d and Si 3p. A shell may have gaps between its marks, so its centre is a mean and needn't be a level. Weight in a distant band can pull a mark far out, and the centre too.", "In reality the 5f states of Pa are much changed by spin–orbit coupling and by correlation, which are left out, so their figures are only a rough guide.", "Densities of states are of both spins, and are converged to about 5%, except beside narrow peaks and in dips. Those at the Fermi level are averaged over about 0.1 eV, so beside a steep edge they take in its tail.", "The rest of the states lies in shells that aren't named, such as most elements' outer s, or in no orbital, as between the atoms. Most metals' empty p shells aren't projected on, so their neighbours' counts and shares take in part of that weight.", "The d shell of Pa is wide enough to take in part of the neighbours' states, so its weight in the filled states and at the Fermi level can be too high.", "These states are calculated without spin–orbit coupling, which would split Os 5d.", "The remaining notes are on the crystal's structure and ground state.", "Few compounds of Pa have been made, so a missing competing phase is likelier than usual.", "DFT can miss strong correlation in the 5f bands of protactinium, so the real states at the Fermi level may be quite different."], "structure": {"cell": {"a": 3.733, "b": 5.717, "c": 8.816}, "sites": [["Pa", "4i", 0, 0, 0.2742], ["Os", "2b", 0, 0.5, 0.5], ["Si", "4g", 0, 0.2883, 0]], "relaxed_in": "r²SCAN", "starting_structure": "a calculated one from the Open Quantum Materials Database"}, "values": {"filled_shells": {"Pa 6d": {"electrons_per_atom": 3.2, "centre_eV": -2.95, "lower_mark_eV": -7.6, "upper_mark_eV": -0.6}, "Pa 5f": {"electrons_per_atom": 1.6, "centre_eV": -1.29, "lower_mark_eV": -3.8, "upper_mark_eV": -0.1}, "Os 5d": {"electrons_per_atom": 6.9, "centre_eV": -2.96, "lower_mark_eV": -5.3, "upper_mark_eV": -1.2}, "Si 3p": {"electrons_per_atom": 2.5, "centre_eV": -3.56, "lower_mark_eV": -6.5, "upper_mark_eV": -1.2}}, "states_at_the_fermi_level_per_eV_per_atom": 1.03, "mean_states_per_eV_per_atom_in_ranges_from_the_fermi_level": {"−1.5 to 0 eV": 0.79, "−0.3 to 0 eV": 0.92, "0 to 0.3 eV": 1.01, "0 to 1.5 eV": 2.43}, "shares_at_the_fermi_level_percent": {"Pa 5f": 59, "Pa 6d": 20, "Os 5d": 8, "Si 3p": 6, "the rest": 6}, "states_at_the_fermi_level_per_eV_per_atom_of_its_element": {"Pa 6d": 0.52, "Pa 5f": 1.52, "Os 5d": 0.43, "Si 3p": 0.17}}, "ground_state": {"method": "r²SCAN", "program": "our DFT code", "energy_above_hull_meV_per_atom": 0, "magnetic_order": "none"}, "notes_on_the_results": {"notes": ["Within 1.5 eV of the Fermi level the density of states, per eV and atom and averaged over about 0.1 eV, is highest (4.35) at the upper end of that range. Within 1.5 eV of the Fermi level it is lowest (0.54) at −0.50 eV."]}, "run_times": {"this_property": ["Our DFT code, r²SCAN single point with density of states (5 atoms, 11×11×11 k-mesh, 21×21×21 k-mesh for the density of states): 22 s on 16 vCPUs (Intel Xeon)."]}}